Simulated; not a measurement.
{"material": "amorphous SiO₂/largely crystalline HfO₂ with an oxide layer of In, at 3.6×10¹⁴ cations/cm²", "family": "thinner and thicker dipole layers between amorphous silica and largely crystalline hafnia", "design": {"dopant": "In", "codopant": null, "share": 50, "cations": 4}, "added_cations_1e14_per_cm2": {"In": 3.63}, "method": "Learned potentials made this structure. NEP89 quenched the two films, and PET-MAD relaxed them, and then, with every mass set to 25 u, melted the middle of the stack at 5000 K, held it at 3200 K for 4.5 ps, cooled it to 1400 K in 9 ps and then to 100 K, and relaxed it. r²SCAN at 500 eV (PAW, Γ point, dipole correction) then relaxed it for up to 12 steps, towards 0.12 eV/Å. Atoms tagged 0 stayed where the potentials put them, and those tagged 2 moved as one body. The undoped stacks' and crystalline oxides' values were calculated beforehand in the DFT code, with the same PAW files. A threshold shift is the vacuum step of a blank, which is the same stack with a layer of HfO₂, less this stack's. The blank's layer has as many cations as this one. What HSE06 adds to the blank is taken from a blank with eight. No cell was tested for whether bonds still join the silica to the hafnia.", "check_against_measurements": "At this dose the method failed its check. With La, Al and Y, mean shifts from the blank were 0.165 V off, where predicting no shift gives 0.166, though the three came out in the measured order. From the stack with no layer, which wasn't the check's zero, they were 0.05 V off. The measured values were interpolated or scaled from other doses, and the other elements and quantities are unchecked at this one. No measured shift was compared for In.", "limits": "There is no silicon channel, gate metal or fixed charge, and the layer was put at the interface by hand. The potentials have no explicit long-range electrostatics. PET-MAD's energies favour large dipoles more than r²SCAN's do, so it probably exaggerates differences between layers. The slab's free faces can set its gap. The melt's height is fixed by an assumed volume for each oxide, which the added thickness mostly repeats.", "note": "This is one small glass. Its step scatters from glass to glass by 0.6 to 1.2 V, depending on the layer, so only the mean of many is a prediction. A state's shares are as the DFT code divides it among the atoms, and another division would give other shares.", "zero_of_the_shifts": "The blank only adds HfO₂ to HfO₂, which should shift nothing, yet its vacuum step lies 0.21 ± 0.05 V from that of the stack with no layer, for an unknown cause. So the zero of these shifts is unsure by about that much, and those from the blank were mostly more negative than the measured ones. This layer's mean shift is negative from the blank and positive from the stack with no layer, so the calculation doesn't show which way it moves a threshold.", "threshold_shift_of_all_cells_V": {"mean": -0.152, "standard_error": 0.062, "cells": 127, "mean_from_the_stack_with_no_layer": 0.06}, "r2SCAN": {"vacuum_step_hafnia_less_silica_eV": -2.233, "slab_gap_eV": 3.104, "highest_filled_state_shares": {"Si": 0.03, "O": 0.96, "Hf": 0.0, "In": 0.02}, "lowest_empty_state_shares": {"Si": 0.03, "O": 0.54, "Hf": 0.04, "In": 0.39}, "threshold_shift_V": 0.674, "largest_force_left_eV_per_angstrom": 0.103, "dopants": {"In": {"effective_coordination_number": 3.91, "oxygen_bond_angstrom": 2.083, "share_of_its_oxygens_on_Si": 0.6, "share_of_its_oxygens_on_Hf": 0.53}}, "Si_O_Si_bridges": 43, "oxygens_on_one_Si": 10, "O_O_bonds": 0}, "structure_from_the_learned_potentials": {"cell_angstrom": [10.5, 10.5, 28.0], "elements": "Si O Si O Si O Si Si O O O Si O Si O O O Si O O O O Si O Si O O O O Si O O O O O O Si Si Si Si Si O O O O O Si O O O O O O O O O Si O O O Si Si O O O Si O Si O O Si Si O O Hf Hf O O Hf O Hf O O O O Hf Hf O Hf O Hf O O Hf O O O O O Hf O Hf O O O O Hf O O O O Hf O O Hf O O Hf Hf O O Hf O Hf Hf O Hf O O O Hf O O O Hf O O O O O O Hf Hf O O O In O O O In In O In", "tags": "0101000011111101111111011001100100101110100001111000001000010100110100101212211221211221122211122111212111112212111122111222121212212212221212221111111111", "positions_angstrom": [[3.743, 9.258, 7.403], [4.287, 3.674, 11.026], [0.996, 9.025, 6.562], [2.137, 0.342, 14.297], [5.669, 6.847, 7.569], [3.729, 0.395, 7.617], [1.188, 6.043, 6.242], [9.689, 3.949, 6.011], [5.554, 7.229, 13.248], [1.791, 5.565, 12.101], [7.796, 5.872, 13.62], [8.73, 1.284, 9.45], [1.265, 7.471, 10.317], [10.125, 3.213, 10.975], [6.398, 7.084, 8.994], [9.895, 3.642, 12.508], [4.805, 1.929, 12.956], [6.167, 5.815, 13.85], [0.171, 4.431, 10.024], [9.261, 0.14, 10.486], [5.451, 4.562, 13.117], [0.649, 1.924, 11.033], [3.985, 4.706, 6.364], [6.025, 8.97, 15.039], [0.584, 10.477, 14.283], [5.349, 4.508, 5.438], [6.988, 3.467, 7.272], [8.772, 2.69, 10.25], [4.12, 10.344, 17.01], [10.188, 5.199, 8.677], [9.614, 4.097, 7.638], [0.042, 10.407, 12.747], [8.946, 6.193, 8.961], [3.477, 3.138, 6.602], [7.521, 1.462, 13.057], [4.702, 2.614, 8.684], [4.354, 3.487, 12.635], [8.403, 6.943, 12.53], [5.499, 3.18, 10.022], [4.295, 1.884, 7.299], [6.112, 1.137, 12.343], [2.595, 9.152, 6.254], [4.532, 5.652, 7.614], [8.241, 4.316, 5.306], [0.747, 9.041, 8.172], [6.142, 1.884, 10.865], [1.12, 6.986, 11.864], [7.676, 6.491, 11.164], [7.846, 8.407, 13.025], [8.18, 1.117, 6.267], [0.695, 7.567, 5.895], [9.844, 1.242, 8.277], [0.072, 10.287, 6.074], [0.232, 5.026, 5.425], [1.439, 10.025, 10.468], [2.716, 5.594, 5.839], [6.854, 4.629, 6.12], [5.634, 1.477, 6.487], [7.288, 1.22, 8.678], [10.244, 1.229, 15.04], [9.772, 1.103, 6.625], [6.281, 8.707, 13.451], [5.046, 8.304, 7.067], [3.22, 8.6, 8.796], [6.558, 4.487, 9.781], [7.404, 5.965, 9.681], [6.85, 6.189, 6.63], [1.702, 8.778, 9.459], [0.929, 5.877, 7.853], [10.278, 2.436, 5.827], [0.243, 0.343, 11.202], [7.044, 1.832, 7.182], [1.847, 8.021, 12.894], [3.076, 3.31, 20.682], [5.627, 1.446, 17.395], [1.827, 6.802, 22.268], [5.931, 5.057, 22.692], [1.54, 8.542, 18.873], [2.828, 10.303, 18.593], [0.681, 5.053, 22.694], [1.828, 3.304, 22.268], [4.226, 1.5, 19.006], [8.326, 3.304, 20.682], [7.008, 1.725, 19.003], [1.718, 1.637, 18.835], [9.739, 8.552, 21.164], [7.078, 3.305, 22.268], [10.015, 6.937, 12.374], [3.017, 3.238, 18.446], [0.683, 8.553, 22.688], [4.49, 8.556, 21.164], [5.605, 10.306, 20.878], [4.204, 5.231, 19.024], [5.431, 5.353, 17.298], [7.134, 4.847, 18.259], [0.683, 1.555, 22.691], [8.325, 6.808, 20.681], [9.605, 1.604, 18.997], [0.758, 5.318, 15.072], [5.298, 8.666, 16.872], [3.124, 5.058, 22.64], [8.22, 6.669, 18.587], [0.353, 6.801, 20.878], [5.941, 5.566, 15.418], [4.157, 8.565, 18.966], [1.494, 7.152, 16.785], [8.194, 0.039, 18.646], [9.48, 6.847, 17.031], [0.356, 3.305, 20.878], [3.074, 10.304, 20.68], [9.18, 8.574, 18.966], [9.74, 5.053, 21.165], [1.815, 4.985, 18.261], [9.546, 5.061, 18.998], [0.442, 1.542, 17.219], [7.611, 2.205, 16.749], [8.375, 1.558, 22.64], [1.826, 10.303, 22.265], [0.154, 8.723, 17.326], [5.431, 1.54, 15.447], [3.027, 3.426, 13.605], [9.74, 1.555, 21.164], [5.932, 1.555, 22.693], [7.076, 6.806, 22.267], [8.342, 3.227, 18.479], [3.125, 8.555, 22.638], [2.832, 6.919, 18.522], [3.124, 1.556, 22.633], [4.092, 6.931, 16.911], [8.372, 5.056, 22.636], [4.49, 5.056, 21.165], [1.472, 10.285, 17.075], [8.375, 8.555, 22.64], [8.324, 10.306, 20.683], [0.263, 5.242, 17.042], [5.604, 3.305, 20.88], [3.075, 6.805, 20.681], [5.933, 8.558, 22.691], [9.93, 3.397, 17.03], [0.351, 10.304, 20.878], [6.523, 7.26, 17.769], [4.492, 1.555, 21.162], [7.078, 10.305, 22.269], [5.604, 6.807, 20.877], [0.24, 9.052, 15.107], [5.82, 10.017, 12.542], [1.4, 7.321, 14.698], [4.722, 3.409, 17.302], [2.184, 2.584, 16.557], [6.592, 10.033, 17.638], [1.115, 4.177, 13.393], [3.459, 1.69, 14.977], [9.464, 10.404, 17.133], [8.141, 1.657, 14.9]]}, "structure_after_r2SCAN": {"cell_angstrom": [10.5, 10.5, 28.0], "elements": "Si O Si O Si O Si Si O O O Si O Si O O O Si O O O O Si O Si O O O O Si O O O O O O Si Si Si Si Si O O O O O Si O O O O O O O O O Si O O O Si Si O O O Si O Si O O Si Si O O Hf Hf O O Hf O Hf O O O O Hf Hf O Hf O Hf O O Hf O O O O O Hf O Hf O O O O Hf O O O O Hf O O Hf O O Hf Hf O O Hf O Hf Hf O Hf O O O Hf O O O Hf O O O O O O Hf Hf O O O In O O O In In O In", "tags": "0101000011111101111111011001100100101110100001111000001000010100110100101212211221211221122211122111212111112212111122111222121212212212221212221111111111", "positions_angstrom": [[3.743, 9.258, 7.403], [4.307, 3.862, 10.949], [0.996, 9.025, 6.562], [2.353, 0.866, 14.214], [5.669, 6.847, 7.569], [3.729, 0.395, 7.617], [1.188, 6.043, 6.242], [9.689, 3.949, 6.011], [5.622, 7.618, 13.21], [1.829, 5.729, 12.087], [7.825, 6.157, 13.595], [8.74, 1.341, 9.457], [1.239, 7.53, 10.264], [10.186, 3.295, 10.988], [6.398, 7.084, 8.994], [10.015, 3.717, 12.546], [4.939, 2.274, 12.949], [6.187, 6.169, 13.755], [0.194, 4.523, 10.05], [9.316, 0.234, 10.521], [5.472, 4.948, 12.98], [0.742, 2.049, 10.915], [3.985, 4.706, 6.364], [6.242, 9.45, 14.938], [0.787, 11.057, 14.224], [5.349, 4.508, 5.438], [6.988, 3.467, 7.272], [8.827, 2.756, 10.259], [4.351, 11.134, 16.85], [10.188, 5.199, 8.677], [9.614, 4.097, 7.638], [0.205, 10.747, 12.746], [8.946, 6.193, 8.961], [3.477, 3.138, 6.602], [7.64, 1.73, 13.005], [4.702, 2.614, 8.684], [4.409, 3.804, 12.56], [8.455, 7.159, 12.458], [5.499, 3.305, 9.96], [4.295, 1.884, 7.299], [6.213, 1.438, 12.313], [2.595, 9.152, 6.254], [4.532, 5.652, 7.614], [8.241, 4.316, 5.306], [0.747, 9.041, 8.172], [6.198, 2.079, 10.818], [1.152, 7.135, 11.823], [7.716, 6.609, 11.139], [7.947, 8.661, 12.886], [8.18, 1.117, 6.267], [0.695, 7.567, 5.895], [9.844, 1.242, 8.277], [0.072, 10.287, 6.074], [0.232, 5.026, 5.425], [1.48, 10.101, 10.432], [2.716, 5.594, 5.839], [6.854, 4.629, 6.12], [5.634, 1.477, 6.487], [7.288, 1.22, 8.678], [10.484, 1.875, 14.911], [9.772, 1.103, 6.625], [6.423, 9.055, 13.362], [5.046, 8.304, 7.067], [3.22, 8.6, 8.796], [6.596, 4.557, 9.735], [7.431, 6.015, 9.676], [6.85, 6.189, 6.63], [1.714, 8.83, 9.444], [0.929, 5.877, 7.853], [10.278, 2.436, 5.827], [0.329, 0.488, 11.151], [7.044, 1.832, 7.182], [1.907, 8.264, 12.728], [3.336, 4.103, 20.579], [5.902, 2.228, 17.322], [2.087, 7.595, 22.165], [6.19, 5.85, 22.589], [1.812, 9.285, 18.777], [3.085, 11.064, 18.491], [0.94, 5.846, 22.592], [2.087, 4.097, 22.165], [4.473, 2.23, 18.917], [8.585, 4.097, 20.58], [7.262, 2.504, 18.917], [1.952, 2.382, 18.755], [9.999, 9.345, 21.061], [7.337, 4.098, 22.166], [10.063, 7.119, 12.356], [3.248, 3.963, 18.349], [0.942, 9.346, 22.586], [4.749, 9.349, 21.061], [5.864, 11.099, 20.776], [4.469, 6.029, 18.936], [5.678, 6.1, 17.232], [7.419, 5.606, 18.127], [0.942, 2.348, 22.588], [8.584, 7.6, 20.579], [9.862, 2.359, 18.901], [0.913, 5.865, 15.032], [5.545, 9.413, 16.793], [3.383, 5.851, 22.537], [8.471, 7.439, 18.482], [0.613, 7.594, 20.776], [5.941, 5.974, 15.321], [4.43, 9.357, 18.847], [1.739, 7.824, 16.706], [8.451, 0.808, 18.534], [9.727, 7.594, 16.941], [0.615, 4.098, 20.775], [3.333, 11.097, 20.578], [9.431, 9.343, 18.872], [10.0, 5.846, 21.062], [2.08, 5.713, 18.203], [9.809, 5.838, 18.903], [0.687, 2.273, 17.117], [7.931, 2.876, 16.668], [8.634, 2.351, 22.537], [2.086, 11.096, 22.162], [0.412, 9.452, 17.244], [5.772, 2.278, 15.373], [3.124, 3.766, 13.571], [10.0, 2.348, 21.062], [6.191, 2.348, 22.591], [7.335, 7.598, 22.164], [8.606, 3.983, 18.376], [3.384, 9.348, 22.536], [3.095, 7.663, 18.421], [3.384, 2.349, 22.53], [4.346, 7.694, 16.821], [8.631, 5.849, 22.534], [4.749, 5.849, 21.062], [1.724, 11.02, 16.986], [8.635, 9.348, 22.537], [8.584, 11.099, 20.58], [0.504, 5.973, 17.012], [5.863, 4.098, 20.777], [3.334, 7.598, 20.579], [6.192, 9.35, 22.588], [10.197, 4.125, 16.961], [0.611, 11.097, 20.776], [6.784, 7.99, 17.626], [4.752, 2.348, 21.06], [7.338, 11.098, 22.166], [5.863, 7.6, 20.774], [0.464, 9.659, 15.097], [5.915, 10.328, 12.458], [1.514, 7.87, 14.614], [4.984, 4.139, 17.29], [2.451, 3.26, 16.466], [6.834, 10.785, 17.55], [1.16, 4.466, 13.492], [3.727, 2.14, 14.976], [9.727, 11.135, 17.036], [8.304, 2.281, 14.766]]}, "run_times": ["melt and quench of 2 cells with the learned potential PET-MAD, 64 runs (154 atoms): 1,990 to 5,156 s each on 4 vCPUs (AMD EPYC, Intel Xeon).", "r²SCAN relaxation, 127 runs (154 atoms): 94 to 569 s each on 16 vCPUs (AMD EPYC, Intel Xeon).", "HSE06 single point, 4 runs (154 atoms): 332 to 412 s each on 16 vCPUs (AMD EPYC)."]}